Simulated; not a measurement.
{"formula": "NiFe2O4", "space_group": "Imma", "property": "relaxed structure and ground state", "method": {"name": "r²SCAN", "program": "VASP 6.6.1", "in_general": "The crystal is relaxed with density functional theory in VASP, a plane-wave PAW code, using r²SCAN, a meta-GGA functional, with spin. DFT starts from a learned potential's guess (PET-MAD or PET-OMat) where that lies near the starting structure, and from the starting structure too where the guess goes far. A few collinear magnetic orders are tried wherever a moment survives, and the relaxation keeps the starting symmetry unless such an order lowers it. All this is at 0 K, for perfectly ordered crystals, without zero-point energy, spin–orbit coupling, a Hubbard U or long-range dispersion forces. VASP gives the energies, forces and stresses, and our own optimiser moves the atoms and the cell, with the stress corrected for the finite cutoff.", "caveats": ["The real crystal is a cubic inverse spinel, with Ni and Fe mixed on the octahedral sites. This is an ordered model of it, in Imma, whose a and b axes lie at 45° to the cube's."]}, "values": {"volume_Å3_per_atom": 10.22, "density_g_per_cm3": 5.44, "formation_energy_eV_per_atom": -1.594, "cohesive_energy_eV_per_atom": 5.19, "band_gap_eV": 0.69, "least_direct_gap_eV": 0.95, "magnetic_order": "ferrimagnetic", "net_spin_moment_μB_per_formula_unit": 2.0, "largest_atomic_spin_moment_μB": 3.82}, "structure": {"cell": {"a": 5.887, "b": 5.886, "c": 8.257}, "sites": [["Ni", "4a", 0, 0, 0], ["Fe", "4c", 0.25, 0.25, 0.25], ["Fe", "4e", 0, 0.25, 0.6223], ["O", "8h", 0, 0.0138, 0.2482], ["O", "8i", 0.2403, 0.25, 0.0082]], "relaxed_in": "r²SCAN", "starting_structure": "a calculated one from the Materials Project", "before_relaxation": {"space_group": "Imma", "cell": {"a": 5.878, "b": 5.881, "c": 8.26}, "sites": [["Ni", "4a", 0, 0, 0], ["Fe", "4c", 0.25, 0.25, 0.25], ["Fe", "4e", 0, 0.25, 0.6225], ["O", "8h", 0, 0.0135, 0.2477], ["O", "8i", 0.2404, 0.25, 0.0084]]}}, "notes_on_the_results": {"notes": ["Relaxed NiFe₂O₄: space group Imma, 14 atoms in the primitive cell, 10.22 Å³ per atom, 5.44 g/cm³", "Neighbours: Ni has 6 O (4 at 2.04 and 2 at 2.05 Å) [NiO₆ octahedron, angles 86 to 94°]. Fe1 has 6 O (2 at 2.00 and 4 at 2.02 Å) [FeO₆ octahedron, angles 87 to 93°]. Fe2 has 4 O (2 at 1.87 and 2 at 1.89 Å) [FeO₄ tetrahedron]. O1 has 3 Fe (1 at 1.89 and 2 at 2.02 Å) and 1 Ni at 2.05 Å. O2 has 2 Fe at 1.87 and 2.00 Å and 2 Ni at 2.04 Å. The shortest Ni–Fe distance is 2.93 Å, Ni–Ni 2.94 Å and Fe–Fe 2.94 Å.", "Formation energy: −1.594 eV per atom, from ferromagnetic fcc Ni (space group Fm-3m), ferromagnetic bcc Fe (space group Im-3m) and O₂ molecules.", "Magnetism: ferrimagnetic, with a net moment of 2.00 μB per formula unit (μ₀M = 0.326 T). Spins are parallel out to 2.94 Å, and opposed in all of the Fe1–Fe2 pairs at 3.41 Å and in all of the Fe2–Ni pairs at 3.44 Å. The moments within atomic spheres, whose radii are about 0.4 of each atom's shortest bond and so grow with it, are Ni 1.56, Fe1 3.82, Fe2 −3.54, O1 0.11, O2 0.04 μB.", "This is the lowest state found from 19 collinear starts. On the structure relaxed from parallel spins, rougher runs with fewer k-points give the states these energies in meV per Ni or Fe atom, by the share of pairs that are opposed: this order (none of Fe1–Ni at 2.96 Å, all of Fe1–Fe2 at 3.44 Å and all of Fe2–Ni at 3.48 Å), −284; half of Fe1–Ni at 2.96 Å, all of Fe1–Fe2 at 3.44 Å and half of Fe2–Ni at 3.48 Å, −233; half of Fe1–Ni at 2.96 Å, half of Fe1–Fe2 at 3.44 Å and all of Fe2–Ni at 3.48 Å, −191; all of Fe1–Ni at 2.96 Å, all of Fe1–Fe2 at 3.44 Å and none of Fe2–Ni at 3.48 Å, −184; Fe opposed to Ni (all of Fe1–Ni at 2.96 Å, none of Fe1–Fe2 at 3.44 Å and all of Fe2–Ni at 3.48 Å), −93; parallel, 0. With each relaxed and with the full k-points, this state lies 300 meV per Ni or Fe atom below parallel spins. The list leaves out further states, from −176 up.", "Band gap (r²SCAN): 0.69 eV, from the top of the valence bands at Γ in the majority spin to the bottom of the conduction bands at Γ in the other. The least direct gap within one spin is 0.95 eV, at the zone-boundary point k = (0, 0, 1). Here k is in the reciprocal axes of the conventional cell."]}, "run_times": {"this_calculation": ["VASP, r²SCAN single point, 19 runs (light settings): from 3.4 min (14 atoms, 3×3×3 k-mesh, spin-polarised) to 29 min (28 atoms, 36 k-points, spin-polarised) on 4 vCPUs, summing to 3.7 h.", "VASP, r²SCAN single point, 5 runs (14 atoms, spin-polarised): from 2.9 min (4×4×4 k-mesh, light settings) to 6.7 min (128 k-points) on 16 vCPUs, summing to 27 min.", "The learned potential PET-OMat, finite-difference Hessian to precondition DFT's relaxation, 2 runs (14 atoms): 11 s each on 4 vCPUs.", "VASP, r²SCAN relaxation, 2 runs (14 atoms, 4×4×4 k-mesh, spin-polarised, 3 steps): 14 to 20 min each on 16 vCPUs (AMD EPYC).", "VASP, r²SCAN single point with band energies (14 atoms, 5×5×5 k-mesh, bands at 170 k-points, spin-polarised): 23 min on 16 vCPUs (Intel Xeon).", "Together these used 37 vCPU-hours."]}}